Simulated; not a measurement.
{"formula": "CaAsN", "space_group": "P2_1/m", "property": "band gap", "method": {"name": "HSE06, without phonons or spin–orbit coupling", "program": "dft", "known_error": "In our tests HSE06 closed several narrow gaps, of up to 0.3 eV, and an optical one of 0.75 eV. A zero can also be false where the real crystal has a lower symmetry."}, "notes": ["The calculation keeps the crystal's symmetry, so it could miss a gap that needs orbitals or charges to order, or atoms to pair."], "caution": "The crystal's structure or ground state is in some doubt; see the notes after the results.", "values": {"band_gap_eV": 0.0}, "structure": {"cell": {"a": 5.061, "b": 3.932, "c": 5.582, "beta": 97.69}, "sites": [["Ca", "2e", 0.2294, 0.25, 0.3848], ["As", "2e", 0.6712, 0.25, 0.0547], ["N", "2e", 0.7361, 0.25, 0.3788]], "relaxed_in": "r²SCAN", "starting_structure": "a calculated one from the Alexandria database"}, "ground_state": {"method": "r²SCAN", "program": "dft", "energy_above_hull_meV_per_atom": 68, "band_gap_eV": 0.0, "magnetic_order": "none"}, "notes_on_the_results": {"notes": ["The valence and conduction bands overlap, by at least 0.09 eV.", "The remaining notes are on the crystal's structure and ground state.", "The ground state's bands, in r²SCAN, touch or overlap only slightly, and that functional can close a real gap."]}, "run_times": {"this_property": ["HSE06 single point with band energies (6 atoms, 160 k-points, bands at 8 k-points): 16 s on 16 vCPUs (AMD EPYC)."]}}